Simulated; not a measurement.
{"formula": "Lu5Ir3", "space_group": "P6_3/mcm", "property": "Mössbauer parameters", "of": {"nucleus": "193Ir"}, "method": {"name": "r²SCAN", "program": "dft", "known_error": "These runs use's own PAW data, which differ from the ground state's."}, "notes": ["Spin–orbit coupling is left out, which can move the gradients at and beside Lu and Ir. In our tests it moved some heavy elements' by next to nothing, and Bi's in Bi₂Se₃ by over half.", "The remaining notes are on the crystal's structure and ground state.", "A real form can lie above another if it is made at high pressure or temperature. DFT can also misrank two forms, as r²SCAN puts rutile above anatase, and hcp Co above bcc."], "caution": "The crystal's structure or ground state is in some doubt; see the notes after the results.", "values": {"sites": {"Ir": {"isomer_shift_mm_per_s": 2.33, "quadrupole_splitting_mm_per_s": -1.6, "Vzz_1e21_V_per_m2": -9.8, "asymmetry": 0.59, "Vzz_axis": "along c"}}}, "structure": {"cell": {"a": 8.149, "c": 6.002}, "sites": [["Lu", "4d", "1/3", "2/3", 0], ["Lu", "6g", 0.2633, 0, 0.25], ["Ir", "6g", 0.6123, 0, 0.25]], "relaxed_in": "r²SCAN", "starting_structure": "a calculated one from the Materials Project"}, "ground_state": {"method": "r²SCAN", "program": "dft", "energy_above_hull_meV_per_atom": 39, "magnetic_order": "none"}, "notes_on_the_results": {"notes": ["The parameters are for atoms at rest. Velocities are for the γ ray of 73 keV. The splitting has the sign of eQVzz, for the ground level's tabulated quadrupole moment Q of +751 mb (Stone, IAEA, INDC(NDS)-0833, 2021).", "By Löwdin's projections in the DFT code, Ir's d orbitals hold 8.16 electrons, and dxy + dx²−y² − (dxz + dyz)/2 − dz² is −0.03, with z along the axis of Vzz. These counts move charge from anions to cations, so they compare only between sites with like neighbours, and to about 0.03 electron. A positive imbalance makes Vzz more positive, but uneven p orbitals, which aren't counted, often outweigh it.", "The isomer shift is against Ir metal, from the density at the nucleus by a straight line that is fitted to the measured shifts of 7 sites. So few sites make the known error itself unsure, and five of them are complex ions, which we calculated in salts of our own choice.", "The remaining notes are on the crystal's structure and ground state.", "The crystal lies 39 meV per atom above another structure of this formula, one built by analogy with a form of Tm₅Ir₃, in space group P4/ncc."]}, "run_times": {"this_property": ["r²SCAN single point with electric field gradients (16 atoms, 704 k-points): 84 s on 4 vCPUs (Intel Xeon).", "r²SCAN single point with electric field gradients on a coarser k-mesh as a check (16 atoms, 288 k-points): 60 s on 4 vCPUs (Intel Xeon).", "r²SCAN single point (16 atoms, 288 k-points): 1.8 min on 4 vCPUs (Intel Xeon).", "Together these used 17 vCPU-minutes."]}}